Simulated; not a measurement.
{"formula": "La2ZrS5", "space_group": "Pnma", "property": "relaxed structure and formation energy", "method": {"name": "r²SCAN", "program": "dft", "known_error": "On compounds other than oxides and halides in our tests, it missed measured formation enthalpies by 0.06 eV per atom and volumes by 1.6% on average. Its competing phases and elements may have used any of our builds. Put on one zero, their energies agreed within 0.13 meV per atom in nine of ten, but about one magnetic run in fifty ended in another state."}, "notes": ["A learned potential took the relaxation's first steps, and DFT finished it. No distortion of lower symmetry was looked for, except any that an order of spins or orbitals brings, so the crystal may be unstable against one.", "The hull is built from a list of measured and predicted phases of these elements, in the same method. Most of those were relaxed by a learned potential and then loosely by DFT, which in a few left the potential's cell as it was.", "In our tests the cohesive energies of 22 transition metals missed by 0.4 eV per atom on average, and a compound carries its elements' errors in proportion.", "A label such as S1 counts that element's sites, in the structure's order.", "Our list of phases has no other structure of this formula, so none was compared.", "The gap in r²SCAN is typically 20 to 30% too narrow, by our tests."], "structure": {"cell": {"a": 11.599, "b": 8.224, "c": 7.445}, "sites": [["La", "8d", 0.1724, 0.0013, 0.0529], ["Zr", "4c", 0.0093, 0.25, 0.5729], ["S", "4c", 0.0046, 0.25, 0.9417], ["S", "4c", 0.19, 0.25, 0.3576], ["S", "4c", 0.2932, 0.25, 0.8368], ["S", "8d", 0.0762, 0.5339, 0.6739]], "relaxed_in": "r²SCAN", "before_relaxation": {"source": "a measured one from the Crystallography Open Database", "space_group": "Pnma", "cell": {"a": 11.478, "b": 8.201, "c": 7.38}, "sites": [["La", "8d", 0.1712, 0.0018, 0.0584], ["Zr", "4c", 0.01, 0.25, 0.5709], ["S", "4c", 0.0044, 0.25, 0.9423], ["S", "4c", 0.1931, 0.25, 0.3594], ["S", "4c", 0.2915, 0.25, 0.84], ["S", "8d", 0.0736, 0.5347, 0.6777]]}}, "values": {"formation_energy_eV_per_atom": -2.297, "energy_above_hull_meV_per_atom": 0, "cohesive_energy_eV_per_atom": 5.84, "band_gap_eV": 1.42, "gap_is_direct": true, "least_direct_gap_eV": 1.42, "density_g_per_cm3": 4.95, "volume_Å3_per_atom": 22.19, "magnetic_order": "none", "dimensions_of_bonding": 3, "is_polar": false, "nearest_neighbours_Å": {"Zr–S": 2.57, "La–S": 2.91}, "neighbours": {"La": "9 S (8 at 2.91 to 3.06 and 1 at 3.54 Å)", "Zr": "7 S at 2.57 to 2.75 Å", "S1": "1 Zr at 2.75 Å and 4 La (2 at 2.91 and 2 at 2.94 Å)", "S2": "1 Zr at 2.64 Å and 4 La (2 at 2.99 and 2 at 3.06 Å)", "S3": "1 Zr at 2.60 Å and 4 La (2 at 2.96 and 2 at 2.98 Å)", "S4": "2 Zr at 2.57 and 2.74 Å (106° apart) and 3 La (1 at 3.05, 1 at 3.06 and 1 at 3.54 Å)"}, "lowest_mixture_of_other_formulas": [{"formula": "La2S3", "space_group": "Pnma", "share_of_atoms": 0.625, "formation_energy_eV_per_atom": -2.517, "structure_is_from": "the Materials Project"}, {"formula": "ZrS2", "space_group": "P-3m1", "share_of_atoms": 0.375, "formation_energy_eV_per_atom": -1.793, "structure_is_from": "the Materials Project"}], "energy_above_that_mixture_meV_per_atom": -52}, "measured": ["Measured at 100 K: a = 11.478 Å, b = 8.201 Å and c = 7.380 Å (Raw and Ibers, Acta Crystallographica E, 2011; COD 2232987). The relaxed volume is 2.2% larger. In the measured cell, the relaxed fractional coordinates put every atom within 0.05 Å of its measured place.", "Measured: density 5.065 g/cm³ (X-ray).", "Measured: density 5.05 g/cm³.", "Measured: volume 21.71 Å³/atom (100 K, diffraction)."], "notes_on_the_results": {"notes": ["Through its 9 S, La shares faces with 5 La and 1 Zr, edges with 4 Zr, and corners with 8 La and 1 Zr. Through its 7 S, Zr shares faces with 2 La, edges with 8 La and 2 Zr, and corners with 2 La.", "The formation energy is relative to double hcp La, ω-Zr (lower in r²SCAN than its usual form) and orthorhombic S₈.", "The relaxed crystal is itself among the listed phases, one from the Materials Project, and the Materials Project or the COD lists a sample in its space group.", "No moments survive from a start with parallel spins.", "The band gap is direct, at Γ."]}, "run_times": {"relaxation_and_ground_state": ["The learned potential PET-MAD, first guess at the structure, which DFT may not use (32 atoms): 15 s on 4 vCPUs (AMD EPYC).", "r²SCAN single point, 2 runs (32 atoms): 15 s (72 k-points) and 21 s (18 k-points, spin-polarised) on 16 vCPUs (AMD EPYC).", "r²SCAN relaxation (32 atoms, 18 k-points, 7 steps): 17 s on 16 vCPUs (AMD EPYC).", "r²SCAN single point with band energies, 2 runs (32 atoms, 18 k-points): 11 s (bands at 5 k-points) and 37 s (bands at 60 k-points) on 16 vCPUs (AMD EPYC).", "Together these used 28 vCPU-minutes."]}}